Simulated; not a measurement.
{"step": "Co(CH2CHCH2)(CO)2* → Co(CH2CHCH2)(CO)* + CO*", "face": "Co(0001)", "about": "Part of a network of reactions for the thermal atomic layer deposition of Co on itself. The slab was cut from the crystal at rev-vdW-DF2's lattice (a = 2.478, c = 4.003 Å), and is 6.0 Å thick, with its lowest 50% of atoms held. It's a magnet in rev-vdW-DF2, with up to 1.7 μB on an atom, and the learned potentials that proposed its structures take no spin. In rev-vdW-DF2's tests of this slab with Cl, CO and an adatom, a finer k-mesh than the energies' moved an energy of adsorption by up to 0.02 eV (1.2%), a wider cell (where the site was the same) by 0.01 eV (0.7%), and more held layers by 0.02 eV (0.9%), where the percentages are of those energies' mean size. r²SCAN+rVV10 makes the clean slab a stronger magnet than rev-vdW-DF2 does (1.80 μB an atom against 1.67), and can stand apart on it: counted from CH₄ and H₂, it puts a C atom 0.67 eV higher, against at most 0.13 on the pure metals without spin.", "method": "Plane-wave PAW DFT in our DFT code. rev-vdW-DF2 made the structures and vibrations, from starts that learned potentials proposed, and r²SCAN+rVV10, optB88-vdW and RPBE are single points on those structures. optB88-vdW is close kin to rev-vdW-DF2, so their agreement shows little, and RPBE has no dispersion, so it binds large fragments too weakly. A star marks what is adsorbed. Each fragment is alone in its cell on a clean face, where a film that grows is crowded and rough. Energies are electronic, with no zero-point energy unless they say so. The slab is Co64, with its lowest 32 atoms held, in a cell of 0.85 nm² by 22.5 Å, with a dipole correction. Its k-mesh is 2×2 shifted for structures and 3×3 shifted for energies, which are extrapolated from a Gaussian smearing of 0.2 eV. Each energy had a search for lower electronic states. rev-vdW-DF2's also tested for a magnet, and the other methods have spin only where it found one. Wavenumbers are with the slab held still, so by the reduced mass the stretch of a bond to one of its atoms is too low, by up to about half where that atom is much the lighter. Reactants and products are each at their lowest found, and apart, from runs that aren't among those timed here. Atoms count as bonded within 1.22 times the sum of their covalent radii plus 0.1 Å, and hollows of different stacking aren't told apart.", "search": "The learned potential PET-MAD began 18 scans and 40 guesses with the bonds half made, and refined the lowest, which it also tried at 24 other places. Another learned potential climbed from 32 copies of the lowest tops. DFT tried 3 of the lowest paths, and a lower one may exist. Moves between sites and conformers are taken to be faster than the step. One calculator jumped between all these structures, which is the likely cause of any warning on its trajectory's energy.", "known_errors": ["Against 15 barriers of small molecules on Ru, Rh, Ir and NiAl, derived from measurements (three are those of functionals that match molecular beams, one of them RPBE), the mean absolute error was 0.41 eV (46% of the mean size) in rev-vdW-DF2, 0.50 (55%) in r²SCAN+rVV10, 0.35 (39%) in optB88-vdW and 0.16 (18%) in RPBE. On average rev-vdW-DF2 put the 7 from the gas 0.56 eV (77%) too low, the 5 splittings on the surface 0.29 eV (31%) too low and the 3 recombinations 0.28 eV (22%) too high. In rev-vdW-DF2, 29 differences between them of over 0.2 eV (0.87 on average) were 58% off, and 86% had the right sign. So rev-vdW-DF2 missed our pass mark (0.2 eV and 25%, with differences under 50% off and 85% right in sign). RPBE met it. Trends between faces are barely tested. No measured case had a halogen, a precursor or a large ligand, or was on Mo or a silicide.", "In all 26 whole reactions that were checked against tabulated enthalpies (of metal halides, carbonyls and RuO₄), all four methods put the way from the gaseous precursor to the film too far uphill, by a mean 1.6 to 1.9 eV a molecule (47% to 57% of the mean size). Their spread doesn't show this error, and how it's shared among the steps is unknown.", "A random 162 steps were searched again on PET-MAD alone, about three times as hard and from another seed. In rev-vdW-DF2 its top was over 0.1 eV lower (about 14% of a typical barrier) in 24, and that much higher in 11. Only 10 of the lower ones were converged saddles that lead to the products, and those were at most 0.5 eV lower.", "As a test of the program alone, VASP made r²SCAN+rVV10 single points on the same structures for 1099 steps of smaller fragments without spin. Its barriers differed from our DFT code's by a mean 0.004 eV (0.6% of their mean size), and by at most 0.03."], "outcome": "The top is a saddle that was converged on DFT's forces, with a negative curvature along its mode. DFT relaxations from its two sides gave the structures before and after it. Those could stop at 0.05 eV/Å, so either may be a shelf and no true minimum.", "top_above_the_reactants_eV": {"rev-vdW-DF2": 0.27, "r²SCAN+rVV10": -0.01, "optB88-vdW": 0.27, "RPBE": 0.27, "range": "0.28 eV, 137% of their mean size (0.28 eV without RPBE)"}, "reaction_energy_eV": {"rev-vdW-DF2": 0.0, "r²SCAN+rVV10": -0.16, "optB88-vdW": 0.01, "RPBE": -0.12, "range": "0.17 eV, of values near zero (0.17 eV without RPBE)", "signs": "too near zero to tell"}, "rates": {"about": "By transition-state theory, at kT/h over the highest in free energy of the top and the two sides, with no tunnelling, diffusion or count of equivalent paths. Where two fragments meet, a constant is per site, and is to be multiplied by both coverages. The adsorbate's atoms vibrate harmonically on a rigid slab, with imaginary modes and those under 50 cm⁻¹ raised to that, which understates the entropy of what is loosely bound.", "°C": [200, 300, 400], "forward": {"rev-vdW-DF2_zero_point_change_to_the_top_eV": -0.04, "rev-vdW-DF2_prefactor_over_the_top_at_300_°C_per_s": "1.6e+13", "log10_rate_constant_per_s": {"rev-vdW-DF2": [10.7, 11.2, 11.6], "r²SCAN+rVV10": [13.0, 13.1, 13.1], "optB88-vdW": [10.7, 11.2, 11.5], "RPBE": [10.7, 11.2, 11.5], "range": [2.3, 1.9, 1.6], "range_without_RPBE": [2.3, 1.9, 1.6]}}, "backward": {"rev-vdW-DF2_zero_point_change_to_the_top_eV": -0.01, "rev-vdW-DF2_prefactor_over_the_top_at_300_°C_per_s": "2.7e+12", "log10_rate_constant_per_s": {"rev-vdW-DF2": [9.7, 10.2, 10.5], "r²SCAN+rVV10": [10.2, 10.6, 10.9], "optB88-vdW": [9.6, 10.1, 10.5], "RPBE": [8.3, 9.1, 9.6], "range": [1.9, 1.5, 1.3], "range_without_RPBE": [0.6, 0.5, 0.4]}}}, "in_rev-vdW-DF2": {"apart": {"Co(CH2CHCH2)(CO)2*": "Co to 3 Co; C to 3 Co (×2); C to 1 Co", "Co(CH2CHCH2)(CO)*": "Co to 4 Co; C to 1 Co; C to 3 Co (×2)", "CO*": "C to 3 Co"}, "along_the_path": {"before": {"eV_against_the_top_on_the_structures_mesh": 0.0, "parting_Co1–O11_Å": 2.17, "bonded": "Co to 4 Co; C to 1 Co; C to 3 Co (×3)"}, "top": {"eV_against_the_top_on_the_structures_mesh": 0.0, "parting_Co1–O11_Å": 2.43, "bonded": "Co to 4 Co; C to 1 Co; C to 3 Co (×3)"}, "after": {"eV_against_the_top_on_the_structures_mesh": -0.31, "parting_Co1–O11_Å": 3.99, "bonded": "Co to 4 Co; C to 1 Co; C to 3 Co (×3)"}}, "at_the_top": {"bonds_to_the_slab_Å": {"Co1–Co(s)": [2.27, 2.33, 2.67, 2.75], "C5–Co(s)": [2.27], "C7–Co(s)": [2.14, 2.17, 2.28], "C10–Co(s)": [1.91, 1.95, 1.99], "C12–Co(s)": [1.96, 2.04, 2.13]}, "own_bonds_Å": {"Co1–C2": 2.0, "C2–C5": 1.41, "C5–C7": 1.47, "C10–O11": 1.22, "Co1–C12": 1.93, "C12–O13": 1.22}, "bader_charge_e": -1.15, "bader_charges_e": {"Co1": 0.51, "C2": -0.17, "C5": -0.11, "C7": -0.33, "C10": 0.48, "O11": -1.08, "C12": 0.39, "O13": -1.06}, "work_function_eV": {"clean": 5.21, "with_it": 4.82}, "d_band_centre_of_the_bonded_atoms_when_clean_eV": -1.39, "moment_of_the_cell_μB": {"clean": 106.89, "with_it": 105.33}, "largest_move_of_a_slab_atom_Å": 0.2, "wavenumbers_cm-1": "17 49 92 96 135 141 147 168 191 204 229 241 245 267 317 331 357 378 450 475 644 671 832 874 915 984 1053 1158 1204 1272 1366 1442 1550 1585 2599 2778 3002 3006 3096", "structure_Å": "Co1 0.00 0.00 1.86; C2 -0.24 1.28 3.38; H3 -1.24 1.07 3.75; H4 0.59 1.05 4.06; C5 -0.05 2.32 2.45; H6 0.93 2.82 2.44; C7 -1.14 2.99 1.73; H8 -1.12 4.11 1.92; H9 -2.14 2.61 2.06; C10 -2.41 -0.75 1.36; O11 -2.19 -0.80 2.55; C12 1.29 -1.39 1.50; O13 1.94 -1.81 2.44; Co(s) 0.11 -2.12 0.11; Co(s) -1.22 -0.03 -0.06; Co(s) 1.43 0.00 0.02; Co(s) 0.08 2.08 0.19; Co(s) -2.40 2.17 0.02; Co(s) -1.11 4.28 0.02; Co(s) -2.40 -2.18 0.04; Co(s) -3.63 -0.02 0.07; Co(s) 2.61 -2.16 0.01"}}, "doubts": ["Some of these results are doubtful; see the notes after them."], "notes_on_the_results": {"doubts": ["Co(CH2CHCH2)(CO)2* changes the cell's moment by -2.1 μB in rev-vdW-DF2, but by +0.0 in r²SCAN+rVV10, so their magnetic states may differ.", "On a rigid slab the saddle has no imaginary mode, so its lowest one is left out of the rates.", "The top changes the cell's moment by -1.6 μB in rev-vdW-DF2, but by +0.5 in r²SCAN+rVV10, so their magnetic states may differ."]}, "run_times": ["a search for a fragment's poses with the learned potential PET-MAD (77 atoms): 861 s on 16 vCPUs (AMD EPYC).", "a search for a step's saddles with the learned potential PET-MAD (77 atoms): 1,513 s on 16 vCPUs (Intel Xeon).", "rev-vdW-DF2 search for a saddle and its ends in our DFT code, with the learned potential PET-MAD choosing the steps, 2 runs (77 atoms): 1,188 to 4,071 s each on 16 vCPUs (Intel Xeon).", "rev-vdW-DF2 relaxation of a slab in our DFT code (64 atoms): 82 s on 16 vCPUs (Intel Xeon).", "rev-vdW-DF2 single point on a slab in our DFT code, with a search for lower electronic states, 3 runs (64 to 77 atoms): 138 to 294 s each on 16 vCPUs (AMD EPYC, Intel Xeon).", "r²SCAN+rVV10 single point on a slab in our DFT code, with a search for lower electronic states, 2 runs (64 to 77 atoms): 241 to 354 s each on 16 vCPUs (AMD EPYC).", "optB88-vdW single point on a slab in our DFT code, with a search for lower electronic states, 2 runs (64 to 77 atoms): 178 to 277 s each on 16 vCPUs (AMD EPYC, Intel Xeon).", "RPBE single point on a slab in our DFT code, with a search for lower electronic states, 2 runs (64 to 77 atoms): 124 to 128 s each on 16 vCPUs (AMD EPYC).", "searches for saddles and their ends with a learned potential, and not DFT (77 atoms): 33 s on one shared H100.", "rev-vdW-DF2 force constants of an adsorbate by finite differences in our DFT code, 3 runs (77 atoms): 818 to 2,378 s each on 16 vCPUs (AMD EPYC, Intel Xeon)."]}